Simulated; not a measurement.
{"material": "Hf5Rh2In4", "space_group": "Pbam (55)", "method": "Plane-wave PAW DFT in our DFT code, on a perfect, fully ordered crystal, which may really be disordered, or stable only at another pressure or temperature. The main method, r²SCAN, relaxed it at 0 K within its space group, and searched its primitive cell for a lower electronic or magnetic state. Its Fermi surface is in r²SCAN, PBEsol, LAK (the meta-GGA of Lebeda, Aschebrock and Kümmel), HSE06 and r²SCAN with spin–orbit coupling, all from that structure and any moments, with no further search. Spin–orbit coupling is left out unless it's named. The interpolated bands were cut into sheets at a row of energies, for a thermal mean at 295 K, and Chambers's formula was summed over the electrons' semiclassical orbits on them, without magnetic breakdown. Except in any section on phonons, the scattering isn't calculated. Every state is assumed to have either the same mean free path λ or the same relaxation time, whose size then cancels from the weak-field Hall coefficient. In r²SCAN with spin–orbit coupling the sheets are the program's coarser ones, since the run with the usual ones failed. The Hall tensors for assumed scattering in r²SCAN, PBEsol, LAK, HSE06 and r²SCAN with spin–orbit coupling, at 295 and 0 K, and any bands' parts of them, come instead from further runs, in which our own code summed the weak-field limit of Chambers's formula over the sheets' triangles, with no orbits. Those sheets were cut at the usual accuracy. In r²SCAN with spin–orbit coupling that sum took a denser row of energies, since its terms change sharply with energy.", "definitions": "The Hall tensor R is that of E = (R B) × J, and is negative for electrons. Its mean is a third of its trace. The Hall density is 1/|eR|, from that mean, and counts the carriers only for a single round pocket. ρλ is the resistivity times an equal path, and its mean is that of the mean conductivity. The Hall mobility is the size of the mean R over the mean resistivity, so in an anisotropic metal it mixes directions. It's left out where the anisotropy is extreme, or puts it above the mobility for every choice of axes. The ballistic conductance is per area of the named plane. x lies along a, y in the plane of a and b, and z at right angles to both.", "tests": "Our tests, as shares of a Hall tensor's largest component (or of 0.5e-10 m³/C, if that is more), for assumed scattering: in the main method, finer meshes and sheets moved about 4,000 metals' tensors at 0 K by a median 0.3%, about one in 100 by over 10%, and the worst by 56%. Our own sum over the triangles stands in for the orbits where the usual sheets failed, where ρλ differs over tenfold between directions, or where the tensors at 0 and 295 K lie very far apart. In PBEsol, VASP with BoltzTraP2 repeated 131 cells of up to 8 atoms within a median 2.5% for equal paths and 5% for equal times, though a tenth were over about 20% off, and the worst 73%. The finer settings moved the mean transverse magnetoresistance at 100 T nm by a median 0.3% of itself and up to 20%, where it's over 0.001%. HSE06's k-mesh is twice as coarse as the others', and neither it nor the phonons' meshes were tested.", "lab_check": "Our Hall coefficients missed their lab check, which was fixed beforehand for equal paths. In 15 nonmagnetic compounds at room temperature, two of them silicides and none an aluminide, the main method's differed from the measured ones by a median 59%, with one sign wrong, and 5 of 14 elements' signs were wrong too. For equal times the compounds' differed by 57%, with no sign wrong. With the phonons' own scattering they differed by 39%, with no sign wrong, in the 14 that gave a value. Most of the measurements are of films or were read off figures, and three doubtful ones were left out. Other studies of three of our worst misses, which we looked for only afterwards, differ from those used by up to tenfold and lie nearer to ours, so these figures may overstate our errors up to twofold.", "series": ["Crystals in Pbam with 4+4 In, 4 Rh and 2+4+4 X in the primitive cell: Hall coefficients"], "doubts": ["Some of these results are doubtful; see the notes after them."], "with_the_phonons'_scattering": "Its phonons weren't calculated, so its stability is unchecked too.", "Hall_coefficient_at_295_K_for_assumed_scattering_1e-10_m3_C": {"r²SCAN": {"equal_mean_free_paths": {"field along a": -5.88, "field along b": -4.97, "field along c": -10.4, "mean": -7.07}, "equal_relaxation_times": {"field along a": -2.55, "field along b": -1.55, "field along c": 7.04, "mean": 0.977}}, "PBEsol": {"equal_mean_free_paths": {"field along a": -7.05, "field along b": -5.4, "field along c": -19.6, "mean": -10.7}, "equal_relaxation_times": {"field along a": -4.93, "field along b": -2.48, "field along c": -3.82, "mean": -3.74}}, "LAK": {"equal_mean_free_paths": {"field along a": -4.58, "field along b": -5.53, "field along c": -5.13, "mean": -5.08}, "equal_relaxation_times": {"field along a": -0.413, "field along b": -1.01, "field along c": 5.73, "mean": 1.44}}, "HSE06": {"equal_mean_free_paths": {"field along a": -5.64, "field along b": -5.09, "field along c": 1.28, "mean": -3.15}, "equal_relaxation_times": {"field along a": -0.403, "field along b": -1.44, "field along c": 17.8, "mean": 5.31}}, "r²SCAN with spin–orbit coupling": {"equal_mean_free_paths": {"field along a": -5.79, "field along b": -4.94, "field along c": -2.53, "mean": -4.42}, "equal_relaxation_times": {"field along a": -3.37, "field along b": -1.38, "field along c": 15.8, "mean": 3.69}}}, "its_mean_for_equal_paths": {"sign": "All 5 methods with a value have it negative, though they share that assumption.", "range_across_methods_1e-10_m3_C": 7.55, "as_percent_of_their_mean_size": 120.0, "equal_times_give_the_opposite_sign_in": ["r²SCAN", "LAK", "HSE06", "r²SCAN with spin–orbit coupling"]}, "from_that_mean": {"PBEsol": {"sign": "as of electrons", "Hall_density_1e22_per_cm3": 0.583, "Hall_density_per_atom": 0.117, "Hall_mobility_for_each_nm_of_path_cm2_V_s": 3.14}}, "by_band_in_r²SCAN_for_equal_paths": {"about": "The bands near the Fermi level, upwards in energy, but for those with next to no part. Two that a screw axis sticks together on a face of the zone count as one.", "bands": [{"percent_of_the_conductivity": 1.4, "part_of_the_mean_Hall_coefficient_1e-10_m3_C": 5.8}, {"percent_of_the_conductivity": 32.1, "part_of_the_mean_Hall_coefficient_1e-10_m3_C": 2.0}, {"percent_of_the_conductivity": 34.4, "part_of_the_mean_Hall_coefficient_1e-10_m3_C": -24.4}, {"percent_of_the_conductivity": 31.8, "part_of_the_mean_Hall_coefficient_1e-10_m3_C": 14.5}, {"percent_of_the_conductivity": 0.3, "part_of_the_mean_Hall_coefficient_1e-10_m3_C": -4.93}]}, "magnetoresistance": {"about": "The rise of the resistivity in a field, in % and to no finer than 0.001, for equal paths. It depends only on the field times the path. A mean is over fields and currents along x, y and z. These values have no lab check.", "transverse_mean": {"r²SCAN": {"100 T nm": 5.0, "1000 T nm": 120.0}, "PBEsol": {"100 T nm": 4.8, "1000 T nm": 120.0}, "LAK": {"100 T nm": 4.3, "1000 T nm": 99.0}, "HSE06": {"100 T nm": 4.7, "1000 T nm": 110.0}, "r²SCAN with spin–orbit coupling": {"100 T nm": 5.6, "1000 T nm": 150.0}}, "longitudinal_mean": {"r²SCAN": {"100 T nm": 1.7, "1000 T nm": 20.0}, "PBEsol": {"100 T nm": 1.7, "1000 T nm": 22.0}, "LAK": {"100 T nm": 1.4, "1000 T nm": 17.0}, "HSE06": {"100 T nm": 1.6, "1000 T nm": 19.0}, "r²SCAN with spin–orbit coupling": {"100 T nm": 1.3, "1000 T nm": 14.0}}, "in_r²SCAN_at_100_T_nm": {"field along x": {"current along x": 1.6, "current along y": 7.4, "current along z": 0.17}, "field along y": {"current along x": 8.8, "current along y": 3.4, "current along z": 0.49}, "field along z": {"current along x": 4.7, "current along y": 8.4, "current along z": 0.16}}}, "Fermi_surface": {"r²SCAN": {"rho_lambda_1e-16_ohm_m2": {"along a": 75.4, "along b": 190.0, "along c": 15.1, "mean": 35.3}, "mean_speed_1e5_m_s": 5.33, "ballistic_conductance_1e15_S_m2": {"(001)": 0.363, "(100)": 0.124, "(010)": 0.0769, "(110)": 0.118, "(101)": 0.337, "(011)": 0.357, "(111)": 0.332}}, "PBEsol": {"rho_lambda_1e-16_ohm_m2": {"along a": 66.0, "along b": 160.0, "along c": 15.0, "mean": 34.1}, "mean_speed_1e5_m_s": 4.63, "ballistic_conductance_1e15_S_m2": {"(001)": 0.368, "(100)": 0.139, "(010)": 0.0846, "(110)": 0.132, "(101)": 0.342, "(011)": 0.362, "(111)": 0.337}}, "LAK": {"rho_lambda_1e-16_ohm_m2": {"along a": 71.9, "along b": 203.0, "along c": 15.2, "mean": 35.4}, "mean_speed_1e5_m_s": 5.64, "ballistic_conductance_1e15_S_m2": {"(001)": 0.359, "(100)": 0.125, "(010)": 0.0762, "(110)": 0.119, "(101)": 0.336, "(011)": 0.353, "(111)": 0.331}}, "HSE06": {"rho_lambda_1e-16_ohm_m2": {"along a": 83.2, "along b": 243.0, "along c": 15.1, "mean": 36.4}, "mean_speed_1e5_m_s": 6.44, "ballistic_conductance_1e15_S_m2": {"(001)": 0.358, "(100)": 0.114, "(010)": 0.0684, "(110)": 0.108, "(101)": 0.332, "(011)": 0.352, "(111)": 0.327}}, "r²SCAN with spin–orbit coupling": {"rho_lambda_1e-16_ohm_m2": {"along a": 81.2, "along b": 225.0, "along c": 15.1, "mean": 36.1}, "mean_speed_1e5_m_s": 5.2, "ballistic_conductance_1e15_S_m2": {"(001)": 0.361, "(100)": 0.117, "(010)": 0.0691, "(110)": 0.111, "(101)": 0.334, "(011)": 0.355, "(111)": 0.329}}}, "at_0_K": {"Hall_coefficient_1e-10_m3_C": {"r²SCAN": {"equal_mean_free_paths": {"field along a": -8.21, "field along b": -5.5, "field along c": -4.41, "mean": -6.04}, "equal_relaxation_times": {"field along a": -2.18, "field along b": -1.34, "field along c": 44.3, "mean": 13.6}}}, "largest_change_of_a_component_with_finer_meshes_and_sheets_in_r²SCAN": {"equal_mean_free_paths": {"1e-10_m3_C": 0.62, "percent_of_the_largest_component": 7.6}, "equal_relaxation_times": {"1e-10_m3_C": 0.88, "percent_of_the_largest_component": 2.0}}}, "copper_calculated_likewise": {"Hall_coefficient_at_295_K_1e-10_m3_C": {"with_the_phonons'_scattering": {"r²SCAN": -0.399, "PBEsol": -0.389, "RPBE": -0.477}, "equal_mean_free_paths": {"r²SCAN": -0.357, "PBEsol": -0.358, "LAK": -0.35, "HSE06": -0.375}, "equal_relaxation_times": {"r²SCAN": -0.452, "PBEsol": -0.453, "LAK": -0.444, "HSE06": -0.472}}, "transverse_magnetoresistance_at_100_T_nm_percent": {"r²SCAN": 0.027, "PBEsol": 0.027, "LAK": 0.027, "HSE06": 0.028}}, "structure_in_r²SCAN": {"conventional_cell": {"lengths_A": [7.567, 17.3926, 3.3543], "angles_deg": [90.0, 90.0, 90.0]}, "primitive_vectors_A": [[7.567, 0.0, 0.0], [0.0, 17.3926, 0.0], [0.0, 0.0, 3.3543]], "fractional_sites": [["Hf", 0.0, 0.0, 0.0], ["Hf", 0.5, 0.5, 0.0], ["Hf", 0.1413, 0.4196, 0.0], ["Hf", 0.8587, 0.5804, 0.0], ["Hf", 0.3587, 0.9196, 0.0], ["Hf", 0.6413, 0.0804, 0.0], ["Hf", 0.2356, 0.7226, 0.0], ["Hf", 0.7644, 0.2774, 0.0], ["Hf", 0.2644, 0.2226, 0.0], ["Hf", 0.7356, 0.7774, 0.0], ["Rh", 0.0544, 0.3069, 0.5], ["Rh", 0.9456, 0.6931, 0.5], ["Rh", 0.4456, 0.8069, 0.5], ["Rh", 0.5544, 0.1931, 0.5], ["In", 0.0564, 0.8509, 0.5], ["In", 0.9436, 0.1491, 0.5], ["In", 0.4436, 0.3509, 0.5], ["In", 0.5564, 0.6491, 0.5], ["In", 0.1967, 0.5669, 0.5], ["In", 0.8033, 0.4331, 0.5], ["In", 0.3033, 0.0669, 0.5], ["In", 0.6967, 0.9331, 0.5]]}, "notes_on_the_results": {"doubts": ["In HSE06 the program warned of a possible lower state, with a gap or unpaired spins, though true metals can get that warning too. None was searched for.", "The mean Hall coefficient's sign depends on the scattering: r²SCAN's for equal paths is the opposite of that for equal times, and so may be wrong.", "At 0 K, finer settings move r²SCAN's Hall tensor for equal paths by over 5% of its largest component.", "In r²SCAN its bands' parts of the mean Hall coefficient for equal paths nearly cancel, so unequal scattering could change even its sign.", "In r²SCAN its ρλ differs 13-fold between directions, so a polycrystal's Hall coefficient can lie far from this mean.", "In LAK and HSE06 the Hall tensor's terms change sharply with energy, which our row of energies may not resolve, so at 295 K it may be 10% off or more."]}, "run_times": ["r²SCAN relaxation of the crystal, with a search for lower electronic states, in our DFT code (22 atoms): 379 s on 32 vCPUs (AMD EPYC).", "r²SCAN Fermi sheets at 295 K, with their orbits in a magnetic field, in our DFT code (22 atoms): 338 s on 16 vCPUs (Intel Xeon).", "r²SCAN Fermi sheets at 0 K, with their orbits in a magnetic field, in our DFT code, 2 runs (22 atoms): 116 to 260 s each on 16 vCPUs (Intel Xeon).", "PBEsol Fermi sheets at 295 K, with their orbits in a magnetic field, in our DFT code (22 atoms): 294 s on 16 vCPUs (AMD EPYC).", "LAK Fermi sheets at 295 K, with their orbits in a magnetic field, in our DFT code (22 atoms): 601 s on 16 vCPUs (Intel Xeon).", "HSE06 Fermi sheets at 295 K, with their orbits in a magnetic field, in our DFT code (22 atoms): 438 s on 16 vCPUs (AMD EPYC).", "r²SCAN with spin–orbit coupling Fermi sheets at 295 K, with their orbits in a magnetic field, in our DFT code, in which at least one calculation stopped for want of memory: 311 s on 16 vCPUs (Intel Xeon).", "r²SCAN with spin–orbit coupling Fermi sheets at 295 K, with their orbits in a magnetic field, in our DFT code (22 atoms): 1,185 s on 16 vCPUs (Intel Xeon).", "r²SCAN Fermi sheets at 295 K, for the sum over their triangles, in our DFT code (22 atoms): 843 s on 16 vCPUs (Intel Xeon).", "PBEsol Fermi sheets at 295 K, for the sum over their triangles, in our DFT code (22 atoms): 896 s on 16 vCPUs (Intel Xeon).", "LAK Fermi sheets at 295 K, for the sum over their triangles, in our DFT code (22 atoms): 667 s on 16 vCPUs (Intel Xeon).", "HSE06 Fermi sheets at 295 K, for the sum over their triangles, in our DFT code (22 atoms): 1,343 s on 16 vCPUs (AMD EPYC).", "r²SCAN with spin–orbit coupling Fermi sheets at 295 K, for the sum over their triangles, in our DFT code, in which at least one calculation stopped for want of memory, 2 runs: 284 to 287 s each on 16 vCPUs (Intel Xeon).", "r²SCAN with spin–orbit coupling Fermi sheets at 295 K, for the sum over their triangles, in our DFT code, 2 runs (22 atoms): 2,412 to 7,910 s each on 32 vCPUs (AMD EPYC, Intel Xeon).", "r²SCAN Fermi sheets at 0 K, for the sum over their triangles, in our DFT code (22 atoms): 314 s on 16 vCPUs (Intel Xeon)."]}